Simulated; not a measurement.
{"formula": "GeO2", "space_group": "Pbcn", "property": "point defect", "of": {"defect": "As on Ge's site"}, "method": {"name": "HSE06 supercell at one k-point, with the atoms held where r²SCAN left them after a search in PBEsol, and corrected for its size", "program": "VASP 6.6.1, with our DFT code for the band gap and the permittivities, and pydefect 0.10.1 for the correction", "known_error": "Twenty donors' levels were 0.13 eV from measured ones on average, but the eight deeper than 0.1 eV were 0.3 off and the worst 1.2."}, "notes": ["Charges from +1 to −1 were calculated, in a supercell of 96 atoms whose images lie 10.1 Å apart. There, at one mean-value k-point, away from Γ, VASP relaxed eight defect structures with PBEsol, and then, with r²SCAN, the best at each charge that the defect held. A relaxation stops, often at its first step in the second functional, once it is predicted to gain under 4 meV more in the first or 8 meV in the second, and that gain is counted. One that runs out of steps may have up to 50 meV left. The size correction (after Kumagai and Oba) uses a static permittivity of 12.0 to 13.7 by axis.", "Only the nearest neighbours are listed, so longer bonds may be left out.", "The remaining notes are on the crystal's structure and ground state.", "The gap in r²SCAN is typically 20 to 30% too narrow, by our tests."], "caution": "Some of these results are doubtful; see the notes after them.", "structure": {"cell": {"a": 4.31, "b": 5.326, "c": 4.771}, "sites": [["Ge", "4c", 0, 0.1578, 0.25], ["O", "8d", 0.2319, 0.1133, 0.5794]], "relaxed_in": "r²SCAN", "starting_structure": "a calculated one from the Materials Project"}, "values": {"host_band_gap_eV": 3.98, "stable_charges": null, "transition_levels": [{"charges": "+1/-1", "above_valence_band_eV": null, "below_conduction_band_eV": null}]}, "ground_state": {"method": "r²SCAN", "program": "our DFT code", "energy_above_hull_meV_per_atom": 36, "magnetic_order": "none"}, "notes_on_the_results": {"notes": ["VASP then ran HSE06 on three of the defect's structures and on the perfect cell, with the atoms held. Those are the states that were stable in r²SCAN or might become so, and the hybrid hasn't tested any other charge. The valence-band top is the perfect cell's highest level, moved by r²SCAN's step from its k-point to the true top, and the gap of 4.0 eV is HSE06's by our DFT code.", "As the Fermi level rises through the gap, the defect's charge seems to go from +1 to −1. (+1/−1) isn't settled: at a charge of 0, the study in r²SCAN, with self-interaction taken out, traps its electron, and the hybrid binds it less than that study does, and by under 0.6 eV if at all, on a structure from that study. Whatever that state's energy, the charges +1 and −1 cross 3.94 eV above the valence-band top and 0.04 eV below the conduction-band bottom, so the donor level is at least that deep. The charge of −1 may not be stable at all, since the state at a charge of 0 may lie lower.", "Counting from the valence-band top, the study from r²SCAN's energies, in the same gap, has (+1/0) at 3.57 eV. That study's energy at a charge of 0 isn't plain r²SCAN's, whose self-interaction tends to spread a carrier. The trapped electron's energy is taken from its orbital, as calculated in the same structure without that carrier. Not all of that study's levels are settled.", "At a charge of +1, it has 6 O at 1.82 to 1.88 Å, where Ge had 6 O at 1.87 to 1.94 Å. At a charge of −1, it has 6 O at 2.01 to 2.04 Å, where Ge had 6 O at 1.87 to 1.94 Å.", "With self-interaction taken out, the study in r²SCAN traps an electron 0.41 eV from the conduction-band bottom, at a charge of 0. Methods can differ by half an eV or more on such a carrier, even on one structure.", "These further numbers aren't settled. A state at a charge of 0 isn't counted, since a carrier is bound less than in r²SCAN with its self-interaction taken out. If it is counted, then by HSE06's own states, at +1, 0 and −1, (+1/0) lies 0.10 eV inside the conduction band.", "No starting structure put a second electron into the first one's distortion, so a state with two may lie lower than any here, which would deepen its level or add one.", "HSE06 often makes so wide a gap too narrow, by a few tenths of an eV or, in the widest, by over 2 eV, so levels may lie further from one edge or both than is given, and one just inside the true gap may be missed.", "The remaining notes are on the crystal's structure and ground state.", "The crystal lies 36 meV per atom above another structure of this formula, one from the Materials Project in space group P4_2/mnm."]}, "run_times": {"this_property": ["Our DFT code, r²SCAN single point (12 atoms, 96 k-points): 5 s on 4 vCPUs (AMD EPYC).", "Our DFT code, HSE06 single point (12 atoms, 108 k-points): 21 s on 16 vCPUs (AMD EPYC).", "Our DFT code, r²SCAN single point with band energies (12 atoms, 216 k-points, bands at 4 k-points): 8 s on 4 vCPUs (AMD EPYC).", "Our DFT code, r²SCAN DFPT Γ-point phonons, permittivity and Born charges with their ground state (12 atoms, 150 k-points, further k-points of its own for the field's response): 25 s on 16 vCPUs (AMD EPYC).", "pydefect, finite-size charge corrections, 16 runs: 2 to 4 s each on 4 vCPUs, summing to 46 s.", "Its runs, timed or not, include those on the perfect crystal, and the semilocal search for the defect's structures."]}}